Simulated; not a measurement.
{"formula": "Ta2W2O11", "space_group": "R-3m", "property": "pair of antisites", "of": {"defect": "Ta and W on each other's sites", "charge": 0}, "method": {"name": "r²SCAN+rVV10 supercell, relaxed in a fixed cell", "program": "dft", "known_error": "It wasn't checked against measurement; in our tests larger cells changed it by up to 0.52 eV, and may change it by more where the two atoms aren't neighbours or leave their sites."}, "notes": ["Two nearby atoms of unlike elements, from among Ta and W, were exchanged in a supercell of 60 atoms that repeats every 10.6 Å, and all atoms were relaxed in the fixed cell.", "Only the neutral defect was calculated, though in a crystal with a gap a charged one may cost less.", "The values leave out spin–orbit coupling.", "The remaining notes are on the crystal's structure and ground state.", "In a wide-gap oxide of Ti, V, Nb, Ta, Mo or W, the gap in r²SCAN+rVV10 is typically 0 to 15% below the measured edge of absorption, by our tests.", "With spin–orbit coupling a gap in r²SCAN+rVV10 is usually too narrow, so it needn't be nearer the real one than the gap without."], "caution": "Some of these results are doubtful; see the notes after them.", "structure": {"cell": {"a": 5.644, "c": 24.981}, "sites": [["Ta", "6c", 0, 0, 0.1271], ["W", "6c", 0, 0, 0.3843], ["O", "6c", 0, 0, 0.3153], ["O", "9d", 0.5, 0, 0.5], ["O", "18h", 0.1611, 0.8389, 0.0754]], "relaxed_in": "r²SCAN+rVV10", "starting_structure": "a calculated one from the Open Quantum Materials Database"}, "values": {"energy_to_exchange_two_nearby_atoms_eV": 1.31}, "ground_state": {"method": "r²SCAN+rVV10", "program": "dft", "energy_above_hull_meV_per_atom": 58, "magnetic_order": "none"}, "notes_on_the_results": {"notes": ["The pair is Ta–W (3.77 Å), whose exchange takes 1.31 eV.", "The mean distance to the atoms that were nearest to each site goes from 1.97 to 1.91 Å with W on Ta's site (6 O, which end at 1.83 to 2.02 Å) and from 1.77 to 1.85 Å with Ta on W's site (4 O).", "The crystal's gap in r²SCAN+rVV10 is 3.36 eV, and the swap leaves no level deep in it, and no free electrons or holes. Its empty levels lie down to about 0.1 eV under the conduction band, and its filled levels lie up to about 0.2 eV above the valence band.", "A learned potential (PET-OMat) finds the crystal itself ready to distort, which may be its own error, so DFT started from the undistorted crystal. Other minima weren't looked for, and one may be lower."]}, "run_times": {"this_property": ["The learned potential PET-OMat, relaxations of a supercell with an antisite pair (60 atoms, 1 defect position): 65 s on 16 vCPUs (AMD EPYC).", "r²SCAN+rVV10 relaxation in a fixed cell, 2 runs (60 atoms, 9 k-points): 28 s (9 steps) and 40 s (11 steps) on 16 vCPUs (AMD EPYC).", "r²SCAN+rVV10 single point, 4 runs (60 atoms): from 22 s (9 k-points, spin-polarised) to 27 s (3×3×3 k-mesh) on 16 vCPUs (AMD EPYC), summing to 97 s.", "r²SCAN+rVV10 single point (15 atoms, 108 k-points): 9 s on 4 vCPUs (AMD EPYC).", "Together these used 62 vCPU-minutes.", "Its runs, timed or not, include those on the perfect crystal."]}}